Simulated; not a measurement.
{"formula": "MgAg6Zn6", "space_group": "Immm", "property": "Bader charges", "method": {"name": "r²SCAN, with Bader's analysis of the density", "program": "our DFT code", "known_error": "In our tests on over 100 crystals, our DFT code's and VASP's mean charges of an element differed by 0.01 e in the median, and by about 0.3 e at most, in perchlorates, where our DFT code's match a calculation with all the electrons."}, "notes": ["Sites are numbered by element in the order of the structure's list, and are given only where an element's atoms differ by 0.05 e or more.", "A Bader charge is not an oxidation state: in a salt it's usually smaller, and in an alloy it also counts how the atoms share the space.", "Our own script averages the atoms' charges, and gives any maximum of the density on a bond between two like atoms of a non-metal or metalloid to those atoms.", "Electrons between the atoms, as in an electride, count as an atom's unless the density has a maximum there."], "structure": {"cell": {"a": 5.129, "b": 8.943, "c": 9.162}, "sites": [["Mg", "2a", 0, 0, 0], ["Ag", "4g", 0, 0.342, 0], ["Ag", "4h", 0, 0.3186, 0.5], ["Ag", "4i", 0, 0, 0.3484], ["Zn", "4j", 0.5, 0, 0.2345], ["Zn", "8k", 0.25, 0.25, 0.25]], "relaxed_in": "r²SCAN", "starting_structure": "a calculated one from the Alexandria database"}, "values": {"mean_charges_e": {"Mg": 1.58, "Ag": -0.37, "Zn": 0.1}, "charges_of_unlike_sites_e": {"Ag1": -0.3, "Ag2": -0.5, "Ag3": -0.3}, "mean_basin_volumes_Å3": {"Mg": 7.3, "Ag": 19.9, "Zn": 13.9}}, "ground_state": {"method": "r²SCAN", "program": "our DFT code", "energy_above_hull_meV_per_atom": 8, "magnetic_order": "none"}, "run_times": {"this_property": ["Our DFT code, r²SCAN single point with Bader charges (13 atoms, 500 k-points): 15 s on 16 vCPUs (AMD EPYC)."]}}